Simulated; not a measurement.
{"formula": "CsTi2Cl7", "space_group": "P2/c", "property": "a calculation that gave no result", "of": {"calculation": "magnetocrystalline anisotropy", "settings": {"functional": "r2SCAN", "self-consistent": false}}, "method": {"name": "magnetocrystalline anisotropy, for the crystal as relaxed in r²SCAN+U+rVV10 (U = 1.4 eV on Ti)", "program": "dft"}, "notes": ["The remaining notes are on the crystal's structure and ground state.", "In our tests on five chlorides and bromides, the gap in r²SCAN with a U was up to 1.5 eV too narrow.", "r²SCAN+U+rVV10 can choose the wrong magnetic order, or give one to a crystal that really has none.", "A U can give moments to a compound with one d electron that really has none, as it does the metal SrVO₃, and VO₂, whose ions really pair."], "structure": {"cell": {"a": 6.916, "b": 6.232, "c": 12.014, "beta": 92.28}, "sites": [["Cs", "2e", 0, 0.1239, 0.25], ["Ti", "4g", 0.4281, 0.2593, 0.5683], ["Cl", "2f", 0.5, 0.9217, 0.25], ["Cl", "4g", 0.1356, 0.377, 0.6237], ["Cl", "4g", 0.2746, 0.0821, 0.9972], ["Cl", "4g", 0.383, 0.4245, 0.3822]], "relaxed_in": "r²SCAN+U+rVV10 (U = 1.4 eV on Ti)", "starting_structure": "a measured one from the Crystallography Open Database"}, "ground_state": {"method": "r²SCAN+U+rVV10", "program": "dft", "energy_above_hull_meV_per_atom": 0, "magnetic_order": "antiferromagnetic", "kind_of_order_is_decided_in_this_method": false}, "notes_on_the_results": {"notes": ["The anisotropy is not settled, since second variation couldn't be solved, and self-consistent runs alone aren't made for an order of so low a symmetry. The finest k-mesh has 18 points, with a smearing of 0.05 eV."]}, "run_times": {"this_calculation": ["r²SCAN single point with force-theorem magnetic anisotropy, stopped by an error (40 atoms, 12 k-points, spin-polarised): 2.5 min on 16 vCPUs (AMD EPYC).", "r²SCAN single point, 2 runs (40 atoms, spin-polarised): 37 s (18 k-points) and 41 s (12 k-points) on 16 vCPUs.", "pymatgen, Ewald sums of magnetic dipoles: 1 s on 4 vCPUs (AMD EPYC).", "Together these used 61 vCPU-minutes."]}}